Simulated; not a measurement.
{"formula": "Sr3GaO", "space_group": "Pm-3m", "property": "plasma frequency and Fermi velocity", "method": {"name": "r²SCAN+rVV10", "program": "The DFT code and BoltzTraP2 26.3.1", "known_error": "In our tests on 28 metals, its plasma frequencies missed the measured ones by 13% in the median and were mostly too high, most of all in the magnets Fe and FeSn, at 1.7 and 2.6 times the measured."}, "notes": ["BoltzTraP2 interpolated the bands from 728 irreducible k-points. The sums over the Fermi surface are at 300 K, without spin–orbit coupling, averaged over magnetic domains. The plasma frequency is Drude's, unscreened. All electrons are taken to have one mean free path λ, which isn't calculated. Correlations that make electrons heavier are left out.", "These are the figures of the magnetic order that is given, and can change much with that order.", "The remaining notes are on the crystal's structure and ground state.", "r²SCAN+rVV10 can give a metal moments that are too large, or that the real one lacks, and can choose the wrong order."], "caution": "The crystal's structure or ground state is in some doubt; see the notes after the results.", "values": {"plasma_frequency_eV": 2.13, "rms_fermi_velocity_1e5_m_per_s": 3.29, "resistivity_times_mean_free_path_1e-16_ohm_m2": 42.5}, "structure": {"cell": {"a": 5.099}, "sites": [["Sr", "3c", 0, 0.5, 0.5], ["Ga", "1a", 0, 0, 0], ["O", "1b", 0.5, 0.5, 0.5]], "relaxed_in": "r²SCAN+rVV10", "starting_structure": "a calculated one from the Alexandria database"}, "ground_state": {"method": "r²SCAN+rVV10", "program": "dft", "energy_above_hull_meV_per_atom": 21, "magnetic_order": "antiferromagnetic"}, "notes_on_the_results": {"notes": ["On their own k-mesh, these sums have 0.43 states per eV and atom at the Fermi level.", "The remaining notes are on the crystal's structure and ground state.", "In its magnetic order, a distortion strains the crystal by up to 1.4% and shifts atoms by up to 0.01 Å, which is averaged out in the structure that is given."]}, "run_times": {"this_property": ["r²SCAN+rVV10 single point with band energies, 10 runs (20 atoms, 256 k-points, spin-polarised): from 35 s (bands at 30 k-points) to 1.8 min (bands at 364 k-points) on 16 vCPUs (AMD EPYC), summing to 12 min.", "BoltzTraP2, band interpolation and Boltzmann transport, 5 runs (20 atoms): from 5 s (18 bands, 30 irreducible k-points) to 11 s (20 bands, 300 irreducible k-points) on 4 vCPUs, summing to 35 s.", "Together these used 3.1 vCPU-hours."]}}